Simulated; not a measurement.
{"material": "GaSe-type GaInSe₂ (Se–In–Ga–Se from the bottom) on ZrSe₂, parallel", "series": ["One layer on ZrSe₂, parallel, on a common lattice: the upper layer changes", "GaSe-type GaInSe₂ (Se–In–Ga–Se from the bottom) on one layer, parallel, on a common lattice: the lower layer changes"], "method": "Plane-wave PAW DFT in VASP, with static nuclei and a dipole correction, for a free-standing stack. It's relaxed in r²SCAN+rVV10 at 480 eV and 12×12 k-points, and again in each of rev-vdW-DF2, optB86b-vdW and LDA, on that method's own lattice. The layers are strained to one lattice, at which their tensions cancel, so there is no moiré. HSE06-D3(BJ) gives single points on the r²SCAN+rVV10 structures, at 350 eV and 9×9 k-points. Levels are generalised Kohn–Sham ones, on the mesh and the lines of symmetry, or for HSE06 on its mesh and at the main method's edges and valleys. Spin–orbit coupling is left out unless it's named, and starts with spin were tried in r²SCAN+rVV10. Each layer's type of structure is assumed, and it may never have been made in that form. The whole upper layer is shifted along the cell's long diagonal, and at each shift only its mean place in the plane is held. Each stacking keeps its symmetry, which in the hollows is threefold. Barriers and stresses are read from a Fourier series through those energies and slopes. Real bilayers switch by moving their walls, so the barrier gives no coercive field. The FFT grids are set by hand, so that compared runs share them, and VASP warns wherever one is under its accurate size.", "definitions": "In the eclipsed stacking the facing anions lie over each other, and the hollow ones are a third and two thirds of the cell's long diagonal from it. A stacking's letters are its planes' sites from the bottom, with capitals for the anions and a space between layers. Two layers are parallel if the sites run the same way from the first plane of each to its second. The binding energy is against the layers alone on the same lattice, per area of one interface, and a spacing is between the facing planes of atoms. The potential's step is the electrostatic potential in the vacuum above less that below, and so is positive where the dipole points up. An electron's vacuum level is that much higher below than above. The polarisation is the dipole per area, which is ε₀ times the step. The moved electrons are those that cross the middle of a gap as the layers are put together.", "known_errors": ["Against measurements, r²SCAN+rVV10's mean absolute error, as a share of their mean, is 16% for the steps of BN's and four dichalcogenides' parallel stacks of 2 to 6 layers (chiefly Wang et al., arXiv:2108.07659, and Cao et al., arXiv:2407.20303; 14 values, mostly too low; 18% in changes between like cases, with 13 of 16 the right way; mark met); 2.8% for a BN bilayer's steps up to 1.7 GPa (arXiv:2609.30491; 5 values, mostly too high; 13% in changes between like cases, with 10 of 10 the right way; mark met); 6% for the splittings at K between the layers of WSe₂ (2 values; 36% in changes between like cases, with 1 of 1 the right way; mark met); 7% for bilayers' shear modes (10 values, mostly too low; 29% in changes between like cases, with 4 of 4 the right way; mark met); 6% for their breathing modes (7 values, mostly too low; 48% in changes between like cases, with 5 of 5 the right way; mark met); 51% for a shear wall's width in WS₂ (Weston et al., arXiv:1911.12664, who don't define it; 1 value, too high; mark missed); 0.3% for hexagonal layers' lattice constants, against their bulk crystals' (11 values, mostly too high; 2.2% in changes between like cases, with 53 of 53 the right way; mark met); 1.6% for the distances between layers' middles, against their bulk crystals' (13 values, mostly too high; 3.4% in changes between like cases, with 67 of 67 the right way; mark met). The marks are our own, and were set beforehand.", "Barriers and binding energies weren't checked against measurements. In an early sample of these bilayers, the bridge's energy differs from the RPA's by 6% (40 cases, and 30% at worst) in r²SCAN+rVV10, and by 77% (40 cases, mostly above, and 124% at worst) in HSE06-D3(BJ). Neither the RPA nor HSE06-D3(BJ) has its own spacings, on which that energy depends steeply.", "The LDA has no long-range dispersion. Its binding energies in an early sample of bilayers differ from r²SCAN+rVV10's by 34% (144 cases, mostly below, and 50% at worst).", "In an early sample, Quantum ESPRESSO differs from VASP by 7% (47 cases, mostly below, and at worst −9.9 against +1.9 mV) in the step, and 11% (56 cases, mostly below, and 18% at worst) in the bridge's energy. Each such percentage is the sum of the differences' sizes over the sum of the values'. A later case can differ by more than the sample's worst.", "A Janus layer's own step differs between the codes through Quantum ESPRESSO's potentials, which were made for PBE. In one MoSSe layer its step is 11% under VASP's with PseudoDojo's and 5% over with SG15's, while harder potentials move VASP's by under 2%.", "Band edges and gaps weren't checked against measurements. These methods' gaps, HSE06's included, are usually under a free layer's quasiparticle gap."], "layers_from_the_bottom": [{"layer": "ZrSe₂", "structure": "octahedral (T)", "r²SCAN+rVV10": {"own_lattice_constant_A": 3.791, "strain_percent": 1.07, "size_of_its_own_step_V": 0.0}}, {"layer": "GaSe-type GaInSe₂ (Se–In–Ga–Se from the bottom)", "structure": "of GaSe's type", "r²SCAN+rVV10": {"own_lattice_constant_A": 3.873, "strain_percent": -1.04, "size_of_its_own_step_V": 0.293}}], "symmetry": "The two hollow stackings aren't related by symmetry, so they can differ in energy, and their dipoles needn't be opposite.", "lattice_constant_A": {"r²SCAN+rVV10": 3.832, "rev-vdW-DF2": 3.834, "optB86b-vdW": 3.826, "LDA": 3.766}, "binding_energy_in_the_lower_hollow_meV_per_A2": {"r²SCAN+rVV10": 16.24, "LDA": 12.19}, "stackings": {"first hollow": {"sites": "AbC AbbA", "spacing_A": {"r²SCAN+rVV10": 3.123, "rev-vdW-DF2": 3.013, "optB86b-vdW": 3.018, "LDA": 2.853}, "potential's_step_mV": {"r²SCAN+rVV10": 332.1, "rev-vdW-DF2": 298.7, "optB86b-vdW": 312.1, "LDA": 353.7, "HSE06-D3(BJ)": 312.7}, "upward_force_left_on_the_upper_layer_eV_per_A_per_cell": {"HSE06-D3(BJ)": -0.117}, "electrons_moved_up_1e12_per_cm2": {"r²SCAN+rVV10": [-0.72]}, "shear_mode_of_rigid_layers_per_cm": {"r²SCAN+rVV10": 14.3, "optB86b-vdW": 14.9, "LDA": 16.4}, "breathing_mode_of_rigid_layers_per_cm": {"r²SCAN+rVV10": 27.1, "rev-vdW-DF2": 28.3, "optB86b-vdW": 28.1, "LDA": 30.9}, "gap_eV": {"r²SCAN+rVV10": 0.954, "rev-vdW-DF2": 0.595, "rev-vdW-DF2 with spin–orbit coupling": 0.44, "optB86b-vdW": 0.583, "LDA": 0.418, "HSE06": 1.324}, "valence_and_conduction_edges_against_the_vacuum_above_eV": {"r²SCAN+rVV10": [-5.771, -4.817], "rev-vdW-DF2": [-5.613, -5.017], "rev-vdW-DF2 with spin–orbit coupling": [-5.456, -5.016], "optB86b-vdW": [-5.551, -4.967], "LDA": [-5.474, -5.056], "HSE06": [-5.989, -4.665]}, "their_places": {"r²SCAN+rVV10": ["Γ, with 97% and 3% on the layers from the bottom", "M, with 99% and 1% on the layers from the bottom"], "rev-vdW-DF2 with spin–orbit coupling": ["Γ, with 94% and 6% on the layers from the bottom", "M, with 98% and 2% on the layers from the bottom"], "HSE06": ["Γ, with 98% and 2% on the layers from the bottom", "M, with 99% and 1% on the layers from the bottom"]}}, "second hollow": {"sites": "AbC BccB", "energy_over_the_first_hollow_meV_per_cell": {"r²SCAN+rVV10": 11.45, "LDA": 23.19, "HSE06-D3(BJ)": 23.12}, "spacing_A": {"r²SCAN+rVV10": 3.219, "rev-vdW-DF2": 3.126, "optB86b-vdW": 3.129, "LDA": 2.999}, "potential's_step_mV": {"r²SCAN+rVV10": 288.3, "rev-vdW-DF2": 249.3, "optB86b-vdW": 260.4, "LDA": 286.5, "HSE06-D3(BJ)": 278.4}, "upward_force_left_on_the_upper_layer_eV_per_A_per_cell": {"HSE06-D3(BJ)": -0.11}, "electrons_moved_up_1e12_per_cm2": {"r²SCAN+rVV10": [0.09]}, "shear_mode_of_rigid_layers_per_cm": {"r²SCAN+rVV10": 11.2, "optB86b-vdW": 11.0, "LDA": 10.4}, "breathing_mode_of_rigid_layers_per_cm": {"r²SCAN+rVV10": 27.1, "rev-vdW-DF2": 27.9, "optB86b-vdW": 27.8, "LDA": 29.2}, "gap_eV": {"r²SCAN+rVV10": 0.948, "rev-vdW-DF2": 0.59, "rev-vdW-DF2 with spin–orbit coupling": 0.435, "optB86b-vdW": 0.577, "LDA": 0.413, "HSE06": 1.321}, "valence_and_conduction_edges_against_the_vacuum_above_eV": {"r²SCAN+rVV10": [-5.799, -4.85], "rev-vdW-DF2": [-5.641, -5.051], "rev-vdW-DF2 with spin–orbit coupling": [-5.484, -5.049], "optB86b-vdW": [-5.582, -5.004], "LDA": [-5.511, -5.098], "HSE06": [-6.009, -4.688]}, "their_places": {"r²SCAN+rVV10": ["Γ, with 96% and 4% on the layers from the bottom", "M, with 99% and 1% on the layers from the bottom"], "rev-vdW-DF2 with spin–orbit coupling": ["Γ, with 93% and 7% on the layers from the bottom", "M, with 98% and 2% on the layers from the bottom"], "HSE06": ["Γ, with 97% and 3% on the layers from the bottom", "M, with 99% and 1% on the layers from the bottom"]}}, "bridge": {"sites": "midway between the hollows", "energy_over_the_first_hollow_meV_per_cell": {"r²SCAN+rVV10": 19.63, "LDA": 26.32, "HSE06-D3(BJ)": 34.1}, "spacing_A": {"r²SCAN+rVV10": 3.269, "LDA": 3.028}, "potential's_step_mV": {"r²SCAN+rVV10": 324.1, "LDA": 347.9, "HSE06-D3(BJ)": 308.1}, "upward_force_left_on_the_upper_layer_eV_per_A_per_cell": {"HSE06-D3(BJ)": -0.11}}, "eclipsed": {"sites": "AbC CaaC", "energy_over_the_first_hollow_meV_per_cell": {"r²SCAN+rVV10": 75.79, "LDA": 74.61, "HSE06-D3(BJ)": 126.9}, "spacing_A": {"r²SCAN+rVV10": 3.747, "rev-vdW-DF2": 3.633, "optB86b-vdW": 3.632, "LDA": 3.526}, "potential's_step_mV": {"r²SCAN+rVV10": 363.8, "rev-vdW-DF2": 342.2, "optB86b-vdW": 351.5, "LDA": 412.5, "HSE06-D3(BJ)": 345.6}, "upward_force_left_on_the_upper_layer_eV_per_A_per_cell": {"HSE06-D3(BJ)": -0.097}}}, "sliding_between_the_hollows": {"change_in_the_step_from_the_first_to_the_second_mV": {"r²SCAN+rVV10": -43.8, "rev-vdW-DF2": -49.4, "optB86b-vdW": -51.7, "LDA": -67.2, "HSE06-D3(BJ)": -34.3}, "half_the_change_in_polarisation_pC_per_m": {"r²SCAN+rVV10": 0.194, "rev-vdW-DF2": 0.219, "optB86b-vdW": 0.229, "LDA": 0.298, "HSE06-D3(BJ)": 0.152}, "methods_agree_on_that_change's_sign": "yes", "methods_agree_on_the_lower_hollow": "yes", "barrier_from_the_lower_hollow_meV_per_cell": {"r²SCAN+rVV10": 20.01, "LDA": 28.14}, "barrier_from_the_lower_hollow_meV_per_A2": {"r²SCAN+rVV10": 1.573, "LDA": 2.291}, "barrier_from_the_higher_hollow_meV_per_cell": {"r²SCAN+rVV10": 8.55, "LDA": 4.95}, "largest_shear_stress_out_of_the_lower_hollow_MPa": {"r²SCAN+rVV10": 333.0, "LDA": 449.0}}, "r²SCAN+rVV10_along_the_long_diagonal": {"shift_from_the_eclipsed_stacking_A": [0.0, 1.106, 2.213, 2.766, 3.319, 3.872, 4.425, 5.531], "energy_meV_per_cell": [75.79, 47.82, 0.0, 10.11, 19.63, 17.07, 11.45, 49.17], "spacing_A": [3.747, 3.489, 3.123, 3.193, 3.269, 3.258, 3.219, 3.503], "potential's_step_mV": [363.8, 357.7, 332.1, 335.1, 324.1, 302.4, 288.3, 343.9]}, "r²SCAN+rVV10_structure_in_the_first_hollow": {"cell_A": [[3.3188, -1.9161, 0.0], [3.3188, 1.9161, 0.0], [0.0, 0.0, 26.0]], "fractional_positions": {"Se": "0.0000 0.0000 0.2815; 0.6667 0.6667 0.4008; 0.0000 0.0000 0.5209; 0.0000 0.0000 0.7178", "Zr": "0.3333 0.3333 0.3412", "In": "0.3333 0.3333 0.5737", "Ga": "0.3333 0.3333 0.6742"}}, "run_times": ["r²SCAN+rVV10 relaxation in VASP, 10 runs (3 to 4 atoms): 72 to 570 s each on 8 vCPUs (AMD EPYC).", "r²SCAN+rVV10 relaxation in VASP, 10 runs (4 to 7 atoms): 294 to 1,400 s each on 16 vCPUs (AMD EPYC, Intel Xeon).", "r²SCAN+rVV10 single point and bands in VASP, 2 runs (7 atoms): 236 to 252 s each on 32 vCPUs (AMD EPYC).", "r²SCAN+rVV10 single points in VASP, 2 runs (7 atoms): 738 to 939 s each on 16 vCPUs (AMD EPYC, Intel Xeon).", "rev-vdW-DF2 relaxation in VASP, 13 runs (3 to 7 atoms): 34 to 696 s each on 8 vCPUs (AMD EPYC, Intel Xeon).", "rev-vdW-DF2 relaxation in VASP, 5 runs (7 atoms): 368 to 655 s each on 16 vCPUs (AMD EPYC).", "rev-vdW-DF2 single point and bands in VASP, 2 runs (7 atoms): 158 to 164 s each on 16 vCPUs (AMD EPYC, Intel Xeon).", "rev-vdW-DF2 single point and bands with spin–orbit coupling in VASP, 2 runs (7 atoms): 541 to 871 s each on 32 vCPUs (AMD EPYC).", "rev-vdW-DF2 single points in VASP, 2 runs (7 atoms): 530 to 883 s each on 8 vCPUs (AMD EPYC).", "optB86b-vdW relaxation in VASP, 13 runs (3 to 7 atoms): 54 to 493 s each on 8 vCPUs (AMD EPYC).", "optB86b-vdW relaxation in VASP, 5 runs (7 atoms): 358 to 700 s each on 16 vCPUs (AMD EPYC, Intel Xeon).", "optB86b-vdW single point and bands in VASP, 2 runs (7 atoms): 105 to 120 s each on 16 vCPUs (AMD EPYC).", "optB86b-vdW single points in VASP, 2 runs (7 atoms): 662 to 669 s each on 8 vCPUs (AMD EPYC).", "LDA relaxation in VASP, 13 runs (3 to 7 atoms): 30 to 482 s each on 8 vCPUs (AMD EPYC, Intel Xeon).", "LDA relaxation in VASP, 5 runs (7 atoms): 402 to 821 s each on 16 vCPUs (AMD EPYC, Intel Xeon).", "LDA single point and bands in VASP, 2 runs (7 atoms): 185 to 196 s each on 16 vCPUs (AMD EPYC).", "LDA single points in VASP, 2 runs (7 atoms): 549 to 555 s each on 8 vCPUs (AMD EPYC).", "HSE06-D3(BJ) single point in VASP, 4 runs (7 atoms): 921 to 2,595 s each on 32 vCPUs (AMD EPYC, Intel Xeon).", "r²SCAN+rVV10 single points with spin in VASP, 2 runs (7 atoms): 382 to 387 s each on 16 vCPUs (AMD EPYC).", "r²SCAN+rVV10 single points of the layers, together and alone, in VASP, 2 runs (7 atoms): 358 to 378 s each on 16 vCPUs (AMD EPYC).", "r²SCAN+rVV10 relaxation in VASP (7 atoms): 1,431 s on 32 vCPUs (AMD EPYC)."]}